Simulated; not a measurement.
{"formula": "K2MoO4", "space_group": "C2/m", "property": "phonon spectrum", "method": {"name": "harmonic phonons by finite displacements in r²SCAN", "program": "The DFT code for the forces and phonopy 4.13 for the interpolation, with our own scripts for the force constants and sums", "known_error": "In our tests of r²SCAN on insulators without moments, the highest optical frequency at Γ, without any longitudinal shift, was typically 1.3% from the measured one (91 crystals) and the entropy at 298 K 1.2% (62), with nine in ten within about 6 and 4%, but one soft polar mode was 30% too low."}, "notes": ["The force constants are from frozen waves at 6 distinct wavevectors, on a superlattice that is at least 12 Å across.", "The LO–TO splitting is from Born charges and ε∞ found by perturbation theory with r²SCAN.", "The optical frequencies at Γ are without the shift of the longitudinal modes.", "The sums over the modes are given whether or not the crystal survives to each temperature, and leave out anharmonicity and thermal expansion.", "An instability between the calculated wavevectors could be missed, as could a weak one to a uniform strain.", "The Debye temperature is that of a Debye spectrum with the same mean frequency, and can lie far from the usual one, which rests on the sound waves.", "The dispersion's lines are in the reciprocal axes of the conventional cell, and run from Γ up to the wave that doubles the primitive cell. A point with * is interpolated, which is least sure for the lowest branches, and can make a real mode imaginary. At ζ = 0 the longitudinal modes have their shift for that direction.", "Wavevectors q are in the reciprocal axes of the conventional cell.", "The remaining notes are on the crystal's structure and ground state.", "In a wide-gap oxide of Ti, V, Nb, Ta, Mo or W, the gap in r²SCAN is typically 0 to 15% below the measured edge of absorption, by our tests."], "caution": "Some of these results are doubtful; see the notes after them.", "values": {"has_imaginary_modes": null, "highest_frequency_cm-1": 913, "optical_frequencies_at_gamma_cm-1": [45, 54, 58, 74, 74, 80, 92, 102, 109, 117, 128, 129, 131, 137, 145, 153, 159, 165, 168, 169, 178, 310, 313, 319, 322, 331, 334, 336, 346, 349, 372, 832, 833, 834, 834, 844, 863, 909, 910], "highest_longitudinal_frequency_at_gamma_cm-1": 912, "frequencies_at_zone_boundary_cm-1": {"q = (1, 0, 1/2)": [18, 39, 60, 63, 66, 75, 82, 82, 94, 96, 103, 105, 113, 121, 132, 141, 141, 148, 149, 159, 159, 163, 177, 180, 302, 313, 317, 321, 332, 336, 341, 350, 362, 370, 822, 824, 845, 846, 852, 905, 910, 911], "q = (1, 0, 0)": [25, 44, 60, 62, 65, 68, 80, 86, 95, 101, 106, 113, 114, 122, 127, 128, 141, 144, 150, 155, 157, 161, 174, 180, 309, 320, 321, 326, 328, 340, 341, 346, 362, 363, 821, 822, 846, 852, 858, 900, 910, 910], "q = (0, 0, 1/2)": [25, 25, 36, 50, 58, 65, 89, 98, 100, 101, 103, 114, 123, 126, 128, 132, 146, 146, 148, 158, 158, 160, 168, 182, 313, 317, 323, 326, 329, 338, 339, 341, 348, 368, 831, 833, 834, 844, 877, 888, 909, 913], "q = (1/2, 1/2, 0)": [43, 55, 55, 60, 67, 78, 86, 88, 92, 98, 113, 120, 120, 123, 132, 136, 140, 145, 156, 162, 163, 163, 170, 177, 311, 314, 315, 319, 326, 339, 342, 346, 352, 364, 836, 836, 841, 849, 860, 897, 908, 909], "q = (1/2, 1/2, 1/2)": [57, 60, 65, 66, 78, 87, 89, 95, 97, 98, 112, 117, 121, 126, 130, 133, 137, 141, 151, 156, 161, 164, 171, 177, 312, 315, 316, 319, 333, 337, 340, 343, 345, 363, 827, 831, 853, 856, 859, 893, 908, 909]}, "dispersion_cm-1": {"(ζ, 0, 0)": {"ζ = 0": [0, 0, 0, 45, 54, 58, 74, 74, 80, 92, 102, 109, 117, 128, 131, 134, 137, 153, 154, 165, 168, 169, 178, 187, 310, 313, 319, 327, 331, 336, 343, 346, 350, 372, 832, 834, 834, 838, 863, 902, 910, 910], "ζ = 1/2*": [19, 37, 40, 57, 59, 73, 75, 79, 81, 95, 101, 107, 118, 125, 125, 135, 144, 145, 155, 157, 163, 169, 174, 183, 310, 316, 318, 330, 330, 338, 342, 348, 351, 370, 825, 827, 842, 846, 860, 901, 909, 911], "ζ = 1": [25, 44, 60, 62, 65, 68, 80, 86, 95, 101, 106, 113, 114, 122, 127, 128, 141, 144, 150, 155, 157, 161, 174, 180, 309, 320, 321, 326, 328, 340, 341, 346, 362, 363, 821, 822, 846, 852, 858, 900, 910, 910]}, "(0, ζ, 0)": {"ζ = 0": [0, 0, 0, 45, 58, 74, 74, 74, 80, 92, 102, 109, 117, 129, 131, 137, 145, 153, 159, 165, 165, 169, 177, 178, 313, 313, 319, 322, 334, 336, 336, 346, 349, 372, 832, 833, 834, 843, 863, 900, 909, 910], "ζ = 1/2*": [38, 48, 61, 64, 69, 79, 80, 84, 86, 104, 111, 112, 121, 125, 135, 140, 140, 148, 153, 158, 161, 169, 171, 176, 311, 313, 315, 320, 322, 339, 347, 347, 350, 364, 828, 837, 844, 854, 858, 898, 908, 909], "ζ = 1": [25, 44, 60, 62, 65, 68, 80, 86, 95, 101, 106, 113, 114, 122, 127, 128, 141, 144, 150, 155, 157, 161, 174, 180, 309, 320, 321, 326, 328, 340, 341, 346, 362, 363, 821, 822, 846, 852, 858, 900, 910, 910]}, "(0, 0, ζ)": {"ζ = 0": [0, 0, 0, 45, 54, 58, 74, 74, 80, 92, 103, 109, 117, 128, 129, 131, 137, 146, 153, 163, 168, 169, 178, 194, 310, 313, 319, 331, 332, 336, 339, 346, 350, 372, 832, 834, 834, 842, 863, 896, 910, 912], "ζ = 1/4*": [12, 19, 45, 48, 53, 62, 70, 84, 92, 97, 106, 112, 115, 127, 127, 132, 141, 146, 152, 162, 164, 165, 175, 186, 310, 317, 322, 326, 331, 338, 339, 344, 349, 370, 831, 833, 834, 843, 869, 894, 909, 913], "ζ = 1/2": [25, 25, 36, 50, 58, 65, 89, 98, 100, 101, 103, 114, 123, 126, 128, 132, 146, 146, 148, 158, 158, 160, 168, 182, 313, 317, 323, 326, 329, 338, 339, 341, 348, 368, 831, 833, 834, 844, 877, 888, 909, 913]}}, "density_of_states": {"bin_width_cm-1": 50, "percent_of_modes": [4, 19, 20, 14, 0, 0, 20, 4, 0, 0, 0, 0, 0, 0, 0, 0, 8, 6, 5]}, "mean_frequency_cm-1": 309, "mean_frequency_by_element_cm-1": {"K": 125, "Mo": 287, "O": 406}, "debye_temperature_of_the_mean_frequency_K": 592, "widest_gap_cm-1": 449, "branch_groups": [{"branches": 24, "range_cm-1": [0, 198], "kinetic_energy_percent": {"K": 50, "O": 35, "Mo": 16}}, {"branches": 10, "range_cm-1": [302, 372], "kinetic_energy_percent": {"O": 89, "Mo": 10}}, {"branches": 8, "range_cm-1": [821, 913], "kinetic_energy_percent": {"O": 84, "Mo": 16}}], "zero_point_energy_meV_per_atom": 57.4, "vibrational_free_energy_meV_per_atom": {"50 K": 57, "100 K": 53, "200 K": 36, "298 K": 11, "600 K": -104, "1000 K": -312}, "vibrational_entropy_J_per_K_mol_atoms": {"50 K": 3.8, "100 K": 10.5, "200 K": 21.0, "298 K": 28.5, "600 K": 43.7, "1000 K": 55.8}, "isochoric_heat_capacity_J_per_K_mol_atoms": {"50 K": 6.7, "100 K": 12.5, "200 K": 17.5, "298 K": 20.0, "600 K": 23.1, "1000 K": 24.2}, "isochoric_specific_heat_at_298_K_J_per_g_K": 0.587, "mean_on_site_force_constant_N_per_m": {"K": 40, "Mo": 990, "O": 244}, "rms_displacement_along_one_axis_at_298_K_Å": null, "rms_displacement_along_one_axis_at_0_K_Å": null, "rms_displacement_by_axis_at_298_K_Å": null}, "measured": ["Measured: standard entropy 199.3 J/(mol K) (298.15 K, adiabatic calorimetry).", "Measured: standard entropy 199.3 J/(mol K), or 28.47 J/(K·mol of atoms) (298.15 K, adiabatic calorimetry)."], "structure": {"cell": {"a": 12.344, "b": 6.052, "c": 7.513, "beta": 115.57}, "sites": [["K", "4i", 0.01, 0, 0.2352], ["K", "4i", 0.3443, 0, 0.2521], ["Mo", "4i", 0.3246, 0, 0.7751], ["O", "4i", 0.1682, 0, 0.6188], ["O", "4i", 0.4122, 0, 0.6405], ["O", "8j", 0.1422, 0.2616, 0.0746]], "relaxed_in": "r²SCAN", "starting_structure": "a measured one from the Crystallography Open Database"}, "ground_state": {"method": "r²SCAN", "program": "dft", "energy_above_hull_meV_per_atom": 0, "magnetic_order": "none"}, "notes_on_the_results": {"notes": ["The zone's boundary is listed only where a wave doubles the cell. The softest mode there has 60% of its kinetic energy on O and 35% on K. O moves furthest.", "A mode at Γ or on the zone's boundary is too soft, beside the calculation's noise, to be sure of its frequency or that it's real, so the displacements are unsettled and may be far off, and the sums at 50 to 200 K are less sure than the rest."]}, "run_times": {"this_property": ["r²SCAN single point, 27 runs (14 atoms, 48 k-points): 13 to 22 s each on 4 vCPUs (AMD EPYC), summing to 8.1 min.", "r²SCAN single point, 81 runs (28 atoms, 24 k-points): 9 to 15 s each on 16 vCPUs (AMD EPYC), summing to 15 min.", "r²SCAN DFPT permittivity and Born charges with their ground state (14 atoms, 36 k-points, further k-points of its own for the field's response): 15 s on 16 vCPUs (AMD EPYC).", "phonopy, phonon spectrum and thermal properties from given force constants (14 atoms): 6 s on 4 vCPUs (AMD EPYC).", "phonopy, phonon density of states from given force constants (14 atoms): 3 s on 4 vCPUs (AMD EPYC).", "phonopy, phonon dispersion from given force constants (14 atoms): 2 s on 4 vCPUs (AMD EPYC).", "Together these used 4.7 vCPU-hours."]}}